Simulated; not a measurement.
{"formula": "Bi2MgPdO6", "space_group": "P2_1/c", "property": "orbital make-up of the electronic states", "method": {"name": "r²SCAN, with Löwdin's projections of the states", "program": "our DFT code", "known_error": "In our tests on 61 crystals, our DFT code and VASP agreed within 0.05 eV on a centre and 1 point on a share nine times in ten, but another choice of orbitals often changes a share by 10 to 60% of itself, and typically moves a centre by 0.1 eV, or by 0.3 for an early metal's d and 0.7 for a metal's p."}, "notes": ["Our DFT code projects the states on free atoms' orbitals, made orthogonal by Löwdin's method, and our own script averages over energy, so counts and shares are approximate.", "A shell's centre is the mean energy of the middle 80% of its filled states, over all its element's atoms, and its marks are the means around their 10% and 90% points. Its count includes its share of the bonds, so a formally empty shell has one too.", "What a shell has below the lowest energy that is counted, as in the 2s bands of N, O and F, is left out, so its count can be short.", "Energies are from the valence-band top, and states are counted down to −12 eV, or −17 for Bi 6s. A shell may have gaps between its marks, so its centre is a mean and needn't be a level. Weight in a distant band can pull a mark far out, and the centre too.", "The shares of the highest filled and the lowest empty state are means over any states that are degenerate with them. Those within 0.3 eV can differ, since a flatter band nearby can outweigh that state.", "The rest of the states lies in shells that aren't named, such as most elements' outer s, or in no orbital, as between the atoms. Most metals' empty p shells aren't projected on, so their neighbours' counts and shares take in part of that weight.", "These states are calculated without spin–orbit coupling, which would split Bi 6p.", "The remaining notes are on the crystal's structure and ground state.", "In our tests on compounds of Rh, Ir, Pd, Pt or Au with oxygen or a halogen, the gap in r²SCAN was typically 30 to 50% narrower than HSE06's, which may itself be too wide."], "structure": {"cell": {"a": 5.467, "b": 5.778, "c": 9.489, "beta": 124.11}, "sites": [["Bi", "4e", 0.2367, 0.0657, 0.7298], ["Mg", "2a", 0, 0, 0], ["Pd", "2d", 0.5, 0, 0.5], ["O", "4e", 0.1633, 0.0389, 0.2562], ["O", "4e", 0.2103, 0.6817, 0.0243], ["O", "4e", 0.3505, 0.223, 0.0604]], "relaxed_in": "r²SCAN", "starting_structure": "a calculated one from the Alexandria database"}, "values": {"filled_shells": {"Bi 6s": {"electrons_per_atom": 1.8, "centre_eV": -8.6, "lower_mark_eV": -10.3, "upper_mark_eV": -1.2}, "Bi 6p": {"electrons_per_atom": 1.3, "centre_eV": -3.92, "lower_mark_eV": -6.1, "upper_mark_eV": -1.5}, "Pd 4d": {"electrons_per_atom": 7.9, "centre_eV": -4.13, "lower_mark_eV": -6.2, "upper_mark_eV": -1.1}, "O 2p": {"electrons_per_atom": 5.0, "centre_eV": -3.12, "lower_mark_eV": -6.0, "upper_mark_eV": -0.9}}, "shares_within_0.3_eV_of_the_valence_band_top_percent": {"O 2p": 70, "Pd 4d": 13, "Bi 6s": 11, "Bi 6p": 3, "the rest": 2}, "shares_within_0.3_eV_of_the_conduction_band_bottom_percent": {"Pd 4d": 41, "O 2p": 40, "Bi 6p": 5, "the rest": 13}, "shares_of_the_highest_filled_state_percent": {"O 2p": 69, "Pd 4d": 17, "Bi 6s": 10, "Bi 6p": 1, "the rest": 3}, "shares_of_the_lowest_empty_state_percent": {"Pd 4d": 41, "O 2p": 34, "Bi 6p": 8, "Bi 6s": 1, "the rest": 16}}, "ground_state": {"method": "r²SCAN", "program": "our DFT code", "energy_above_hull_meV_per_atom": 23, "magnetic_order": "none"}, "run_times": {"this_property": ["Our DFT code, r²SCAN single point with density of states (20 atoms, 100 k-points, 700-point k-mesh for the density of states): 36 s on 16 vCPUs (AMD EPYC)."]}}